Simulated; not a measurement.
{"formula": "Ba2TiO4", "space_group": "P2_1/c", "property": "point defect", "of": {"defect": "Cl on O's site", "site": ["O", "4e", 0.1424, 0.6755, 0.6375]}, "method": {"name": "HSE06 supercell at one k-point, with the atoms relaxed from where r²SCAN left them after a search in PBEsol, and corrected for its size, with r²SCAN's changes of energy in a larger supercell of 112 atoms", "program": "VASP 6.6.1, with our DFT code for the band gap and the permittivities, and pydefect 0.10.1 for the correction", "known_error": "Twenty donors' levels were 0.13 eV from measured ones on average, but the eight deeper than 0.1 eV were 0.3 off and the worst 1.2; those tests had no larger supercell and no relaxation in the hybrid."}, "notes": ["The study in r²SCAN has these doubts. A charge more negative than −1 would be unusual for this defect, and isn't counted. Its last electrons may be trapped on the host's atoms beside it. Whether a charge more negative than −1 is stable isn't known, since that turns on an energy that this method can't give. The hybrid started only from its structures, so a level beside a charge of −2 isn't settled here either.", "Only the nearest neighbours are listed, so longer bonds may be left out. An element's sites are numbered in the order in which the structure lists them.", "The remaining notes are on the crystal's structure and ground state.", "In a wide-gap oxide of Ti, V, Nb, Ta, Mo or W, the gap in r²SCAN is typically 0 to 15% below the measured edge of absorption, by our tests."], "caution": "Some of these results are doubtful; see the notes after them.", "values": {"host_band_gap_eV": 5.76, "stable_charges": [1, 0, -1], "further_charges_may_be_stable": true, "transition_levels": [{"charges": "+1/0", "above_valence_band_eV": 4.29, "below_conduction_band_eV": 1.48}, {"charges": "0/-1", "above_valence_band_eV": 5.11, "below_conduction_band_eV": 0.66}], "capture_of_a_carrier": {"charge_before": 0, "captures": "hole", "zero_phonon_line_eV": 4.29, "relaxation_energy_eV": 1.38, "mean_phonon_energy_meV": 56, "huang_rhys_factor": null, "classical_barrier_to_nonradiative_capture_eV": 1.53, "emission_peak_if_radiative_eV": 2.9, "emission_width_at_300_K_eV": 0.73}}, "structure": {"cell": {"a": 6.148, "b": 7.682, "c": 11.873, "beta": 117.45}, "sites": [["Ba", "4e", 0.0251, -0.0011, 0.3007], ["Ba", "4e", 0.3069, 0.1594, 0.0743], ["Ti", "4e", 0.3434, 0.72, 0.0828], ["O", "4e", 0.1424, 0.6755, 0.6375], ["O", "4e", 0.2591, 0.6813, 0.4281], ["O", "4e", 0.2791, 0.0091, 0.5655], ["O", "4e", 0.3336, 0.2397, 0.8116]], "relaxed_in": "r²SCAN", "starting_structure": "a measured one from the Crystallography Open Database"}, "ground_state": {"method": "r²SCAN", "program": "our DFT code", "energy_above_hull_meV_per_atom": 0, "magnetic_order": "none"}, "notes_on_the_results": {"notes": ["Charges from +1 to −3 were calculated, in a supercell of 56 atoms whose images lie 9.8 Å apart. There, at one mean-value k-point, away from Γ, VASP relaxed 52 defect structures with PBEsol, and then, with r²SCAN, the best at each charge that the defect held. A relaxation stops, often at its first step in the second functional, once it is predicted to gain under 4 meV more in the first or 8 meV in the second, and that gain is counted. One that runs out of steps may have up to 50 meV left. The size correction (after Kumagai and Oba) uses a static permittivity of 13.0 to 16.5 by axis. Each of three sites of O had its own search through the charges. The numbers here are for the site O1, on which the defect costs least in r²SCAN, to within 0.05 eV, at a charge of 0. Of the four sites that O has, only three were calculated.", "VASP then relaxed the perfect cell and five of the defect's structures in HSE06, on the same lattice. The perfect cell's atoms moved by up to 0.03 Å, which gained 0.06 eV, and the defect's structures were given the same moves beforehand. The valence-band top is the perfect cell's highest level, moved by r²SCAN's step from its k-point to the true top. The gap of 5.76 eV is HSE06's by our DFT code on r²SCAN's structure, plus the 0.03 eV by which relaxing widened it at the cell's k-point.", "With r²SCAN, VASP also relaxed the states that are stable or nearly so in a larger supercell, of 112 atoms whose images lie 13.1 Å apart, and corrected them likewise. That changed their energies by +0.01 eV at +1, −0.03 eV at 0, −0.07 eV at −1 and 0.00 eV at −2. HSE06 wasn't run in that cell, and its energies at those charges are given the same changes.", "As the Fermi level rises through the gap, the defect's charge seems to go from +1 to 0, then −1, then −2. (+1/0) lies 4.29 eV above the valence-band top and 1.48 eV below the conduction-band bottom. (0/−1) lies 5.11 eV above the valence-band top and 0.66 eV below the conduction-band bottom. (−1/−2) isn't settled, and came out 5.63 eV above the valence-band top and 0.13 eV below the conduction-band bottom.", "Counting from the valence-band top, the study from r²SCAN's energies, in HSE06's gap of 5.73 eV on r²SCAN's structure, has (+1/0) at 4.35 eV; (0/−1) at 4.95 eV; (−1/−2) at 5.65 eV. Not all of that study's levels are settled.", "At a charge of +1, it has 1 Ti at 2.30 Å and 4 Ba at 2.94 to 3.15 Å, where O had 1 Ti at 1.82 Å and 4 Ba at 2.72 to 3.00 Å. At a charge of 0, with one unpaired electron and 84% of the atoms' spin on one Ti, it has 1 Ti at 2.45 Å and 4 Ba at 2.91 to 3.11 Å, where O had 1 Ti at 1.82 Å and 4 Ba at 2.72 to 3.00 Å, and one O atom has moved 1.1 Å away from the defect's site. At a charge of −1, it has 1 Ti at 2.53 Å, 5 Ba at 2.89 to 3.45 Å and 2 O at 3.00 to 3.03 Å, where O had 1 Ti at 1.82 Å, 4 Ba at 2.72 to 3.00 Å and 2 O at 2.88 to 3.03 Å, and lies 0.3 Å off the site, and one O atom has moved 1.6 Å away from the defect's site. At a charge of −2, with one unpaired electron and 73% of the atoms' spin on one Ti, it has 1 Ti at 2.54 Å, 5 Ba at 2.91 to 3.47 Å and 2 O at 2.99 to 3.03 Å, where O had 1 Ti at 1.82 Å, 4 Ba at 2.72 to 3.00 Å and 2 O at 2.88 to 3.03 Å, and lies 0.3 Å off the site, and one O atom has moved 1.6 Å away from the defect's site.", "The defect's own relaxation in HSE06 gained 0.02 eV at +1, 0.04 eV at 0, 0.03 eV at −1, 0.10 eV at −2 and 0.27 eV at −3.", "At a charge of 0 the defect can capture a hole from the valence-band top, which frees 4.29 eV. The atoms then move, by 6.1 amu^½ Å in mass-weighted distance, and give 1.38 eV to phonons, so the emission peaks at 2.90 eV. Of that relaxation, 0.36 eV is the correction for the cell's size, mostly for the ions' polarisation beyond it. The motion and its forces are only those within the cell. By the forces that set off that motion, the phonons' mean energy is 56 meV, and so the Huang–Rhys factor is 25. That makes the band 0.65 eV wide at half its height in the cold, and 0.73 eV at 300 K. The two states' parabolas cross 1.5 eV up, which is the classical barrier to capture without light. Any error in HSE06's gap passes into these energies. Stiff modes rule the phonons' mean energy, and far softer ones the atoms' motion, so that Huang–Rhys factor can't be trusted. In our one test, HSE06 put the emission of C in GaN 0.6 eV too low.", "That near the conduction-band bottom, and at so high a charge, (−1/−2) may not lie in the gap at all, given the error of the correction for the cell's size.", "The levels on the other sites are only for information, and are from r²SCAN's energies in the first supercell, counted from HSE06's valence-band top. On O4 it costs 0.01 eV more in mid-gap, and has (+1/0) at 4.46 eV; (0/−1) at 5.69 eV, though that isn't settled. On O3 it costs 0.01 eV more in mid-gap, and has (+1/0) at 4.39 eV; (0/−1) at 5.31 eV; (−1/−2) at 5.57 eV, though that isn't settled. On O4 the levels aren't settled, since at a charge of −1 the whole cell rearranged. Started from the same rearrangement, the perfect supercell gains nothing that matters in PBEsol, so the rearrangement is the defect's own, and reaches too far for this cell. On O3 the levels aren't settled, since at a charge of −3 the whole cell rearranged. Started from the same rearrangement, the perfect supercell gains nothing that matters in PBEsol, so the rearrangement is the defect's own, and reaches too far for this cell. So a lower state on another site may have been missed.", "In the study in r²SCAN, the last electron at a charge of −1 is bound hardly more deeply, if at all, than one that traps itself in the perfect crystal, which gains 0.67 eV with its self-interaction avoided. So it may belong or pass to the host, and that charge may not be stable. In such a compound of Ti, HSE06's gap may be too wide as well as too narrow, and the levels' depths err with it."]}, "run_times": {"this_property": ["Our DFT code, r²SCAN single point (28 atoms, 24 k-points): 14 s on 4 vCPUs (AMD EPYC).", "Our DFT code, HSE06 single point with band energies (28 atoms, 12 k-points, bands at 7 k-points): 4.8 min on 16 vCPUs (AMD EPYC).", "Our DFT code, r²SCAN single point with band energies (28 atoms, 40 k-points, bands at 4 k-points): 10 s on 16 vCPUs (AMD EPYC).", "Our DFT code, r²SCAN DFPT Γ-point phonons, permittivity and Born charges with their ground state (28 atoms, 24 k-points, further k-points of its own for the field's response): 1.8 min on 16 vCPUs (AMD EPYC).", "pydefect, finite-size charge corrections, 62 runs: 2 to 3 s each on 4 vCPUs, summing to 2.3 min.", "Its runs, timed or not, include those on the perfect crystal, and the semilocal search for the defect's structures."]}}